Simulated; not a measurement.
{"formula": "LiPt7", "space_group": "Fm-3m", "property": "relaxed structure and formation energy", "method": {"name": "r²SCAN", "program": "dft", "known_error": "On alloys and other crystals with few anions or none in our tests, it missed measured formation enthalpies by 0.05 eV per atom and volumes by 1.5% on average. Its competing phases and elements may have used one too. Put on one zero, their energies agreed within 0.13 meV per atom in nine of ten, but about one magnetic run in fifty ended in another state."}, "notes": ["A learned potential took the relaxation's first steps, and DFT finished it. No distortion of lower symmetry was looked for, except any that an order of spins or orbitals brings, so the crystal may be unstable against one.", "The values with spin–orbit coupling rest on a further run, with no atom moved. All the others leave it out.", "The hull is built from a list of measured and predicted phases of these elements, in the same method. Most of those were relaxed by a learned potential and then loosely by DFT, which in a few left the potential's cell as it was.", "In our tests the cohesive energies of 22 transition metals missed by 0.4 eV per atom on average, and a compound carries its elements' errors in proportion.", "The states at the Fermi level are averaged over about 0.1 eV.", "A label such as Pt1 counts that element's sites, in the structure's order.", "The formation energy is relative to bcc Li and fcc Pt.", "Our list of phases has no other structure of this formula, so none was compared."], "values": {"formation_energy_eV_per_atom": -0.272, "energy_above_hull_meV_per_atom": 0, "cohesive_energy_eV_per_atom": 5.44, "band_gap_eV": 0.0, "states_at_fermi_level_per_eV_per_atom": 1.09, "unenhanced_sommerfeld_coefficient_mJ_per_K2_per_mol_of_atoms": 2.58, "density_g_per_cm3": 19.25, "volume_Å3_per_atom": 14.8, "magnetic_order": "none", "formation_energy_with_spin_orbit_eV_per_atom": -0.262, "band_gap_with_spin_orbit_eV": 0.0, "states_at_fermi_level_with_spin_orbit_per_eV_per_atom": 1.12, "dimensions_of_bonding": 3, "is_polar": false, "nearest_neighbours_Å": {"Li–Pt": 2.76, "Pt–Pt": 2.76}, "neighbours": {"Li": "12 Pt at 2.76 Å [cuboctahedron]", "Pt1": "12 Pt at 2.76 Å [cuboctahedron]", "Pt2": "2 Li at 2.76 Å and 10 Pt at 2.76 Å [cuboctahedron]"}, "lowest_mixture_of_other_formulas": [{"formula": "LiPt3", "space_group": "Cmmm", "share_of_atoms": 0.5, "formation_energy_eV_per_atom": -0.47, "structure_is_from": "Alexandria"}, {"formula": "Pt", "share_of_atoms": 0.5}], "energy_above_that_mixture_meV_per_atom": -37}, "measured": ["Measured at an unlisted temperature: a = 7.725 Å (Journal of the Less-Common Metals 109, 1, 1985; COD 1523303). The relaxed volume is 2.7% larger.", "Measured: volume 14.41 Å³/atom (diffraction)."], "structure": {"cell": {"a": 7.794}, "sites": [["Li", "4a", 0, 0, 0], ["Pt", "4b", 0.5, 0.5, 0.5], ["Pt", "24d", 0, 0.25, 0.25]], "relaxed_in": "r²SCAN", "before_relaxation": {"source": "a measured one from the Crystallography Open Database", "space_group": "Fm-3m", "cell": {"a": 7.725}, "sites": [["Li", "4a", 0, 0, 0], ["Pt", "4b", 0.5, 0.5, 0.5], ["Pt", "24d", 0, 0.25, 0.25]]}}, "notes_on_the_results": {"notes": ["The relaxed crystal is itself among the listed phases, one from the Materials Project, and the Materials Project or the COD lists a sample in its space group.", "No lower state came from starting with parallel or opposed spins."]}, "run_times": {"relaxation_and_ground_state": ["r²SCAN single point, 12 runs: from 3 s (8 atoms, 7×7×7 k-mesh, light settings) to 49 s (16 atoms, 216 k-points, spin-polarised, light settings) on 4 vCPUs, summing to 2.3 min.", "r²SCAN relaxation (8 atoms, 7×7×7 k-mesh, 5 steps): 7 s on 4 vCPUs (AMD EPYC 9R45).", "r²SCAN single point with band energies (8 atoms, 7×7×7 k-mesh, bands at 72 k-points): 4 s on 4 vCPUs (AMD EPYC 9R45).", "r²SCAN single point with density of states (8 atoms, 6×6×6 k-mesh, 12×12×12 k-mesh for the density of states): 5 s on 4 vCPUs (AMD EPYC 9R45).", "r²SCAN+SOC single point with density of states (8 atoms, 6×6×6 k-mesh, 12×12×12 k-mesh for the density of states): 19 s on 4 vCPUs (Intel Xeon 6975P-C).", "Together these used 11 vCPU-minutes."]}}